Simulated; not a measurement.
{"formula": "BaGeOF4", "space_group": "Pbcm", "property": "spin–orbit splittings at the band edges", "method": {"name": "r²SCAN with spin–orbit coupling", "program": "dft", "known_error": "In our tests on 11 semiconductors with no atom heavier than tellurium, r²SCAN's split-off energies were typically 5% under the measured ones (in Carrier and Wei, arXiv:cond-mat/0403409), while its gaps are usually too narrow, and its spin splittings have had only one test against measurement (Sakano et al., arXiv:1205.3005)."}, "notes": ["The bands, and so the gap, were made self-consistent with spin–orbit coupling, with no atom moved.", "The crystal has an inversion, which with time reversal keeps every level twofold, so no band's spins are split.", "The remaining notes are on the crystal's structure and ground state.", "The gap of a halide in r²SCAN is typically 25 to 35% too narrow, by our tests."], "values": {"r²SCAN_gap_without_the_coupling_eV": 5.06, "r²SCAN_gap_with_the_coupling_eV": 5.06, "valence_top_at": "Γ", "conduction_bottom_at": "Γ", "valence_spin_splitting_meV": 0, "valence_spin_splitting_coefficient_α_eV_Å": 0, "conduction_spin_splitting_meV": 0, "conduction_spin_splitting_coefficient_α_eV_Å": 0}, "structure": {"cell": {"a": 5.304, "b": 13.34, "c": 5.34}, "sites": [["Ba", "4d", 0.2362, 0.1008, 0.25], ["Ge", "4d", 0.1994, 0.8234, 0.25], ["O", "4c", 0.941, 0.25, 0], ["F", "4d", 0.0809, 0.4093, 0.25], ["F", "4d", 0.4902, 0.2689, 0.25], ["F", "8e", 0.321, 0.5837, 0.517]], "relaxed_in": "r²SCAN", "starting_structure": "a guess, made by putting other elements into another crystal's structure, and relaxing or resizing it with learned potentials"}, "ground_state": {"method": "r²SCAN", "program": "dft", "energy_above_hull_meV_per_atom": 0, "magnetic_order": "none"}, "notes_on_the_results": {"notes": ["Without the coupling, neither edge is a threefold level that lies clear of the other bands, so no split-off energy is given."]}, "run_times": {"this_property": ["r²SCAN+SOC single point with band energies (28 atoms, 36 k-points, with a search for the band edges over many further k-points): 22 s on 16 vCPUs (AMD EPYC)."]}}